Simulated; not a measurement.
{"formula": "Rb2V3Cl8", "space_group": "C2/m", "property": "effective masses", "method": {"name": "r²SCAN+U+rVV10 without spin–orbit coupling or phonons, as the bare bands' conductivity masses, averaged over each edge's carriers at 300 K", "program": "The DFT code and BoltzTraP2 26.3.1"}, "notes": ["A carrier's mass is the harmonic mean over directions.", "The distance to the next band is the least at one k-point, among the states within 0.1 eV of the edge.", "A density-of-states mass is that of one band with both spins which would hold as many carriers.", "The moments are held in their order, which a real crystal may have lost at 300 K. Another order, even of nearly the same energy, can halve or double a heavy mass.", "Values are capped at 50 mₑ. A heavier mass is only rough, and the interpolation's noise can make it far too light.", "These masses can depend strongly on the U, and with the same U two codes differed by a quarter in one of our tests. Real carriers in such a crystal may hop as small polarons, which are left out.", "Coordinates of k are in the reciprocal axes of the conventional cell.", "The remaining notes are on the crystal's structure and ground state.", "In our tests on five chlorides and bromides, the gap in r²SCAN with a U was up to 1.5 eV too narrow.", "r²SCAN+U+rVV10 can choose the wrong magnetic order, or give one to a crystal that really has none."], "caution": "Some of these results are doubtful; see the notes after them.", "values": {"electron_mass_mₑ": 4.3, "electron_masses_by_direction_mₑ": {"along b": 1.7, "at 2° from the normal to the ab plane": 14, "at 2° from a": 21}, "electron_density_of_states_mass_mₑ": 8.9, "effective_density_of_conduction_states_at_300_K_per_cm3": 6.7e+20, "conduction_bottom_at": "near k = (0.1, 0.53, 0.23)", "distance_to_the_next_conduction_band_of_its_spin_eV": 0.04, "distance_to_the_conduction_bottom_of_the_other_spin_eV": 0.0, "hole_mass_mₑ": 20, "hole_masses_by_direction_mₑ": {"along b": 7.2, "along c": "over 50", "normal to the bc plane": "over 50"}, "hole_density_of_states_mass_mₑ": 11, "effective_density_of_valence_states_at_300_K_per_cm3": 9.3e+20, "valence_top_at": "near k = (0.1, 0.53, 0.23)", "distance_to_the_next_valence_band_of_its_spin_eV": 0.06, "distance_to_the_valence_top_of_the_other_spin_eV": 0.2}, "structure": {"cell": {"a": 15.559, "b": 7.355, "c": 6.457, "beta": 106.79}, "sites": [["Rb", "4i", 0.2601, 0, 0.8249], ["V", "2a", 0, 0, 0], ["V", "4h", 0, 0.2547, 0.5], ["Cl", "4i", 0.0922, 0, 0.3934], ["Cl", "4i", 0.4001, 0, 0.5575], ["Cl", "8j", 0.0911, 0.2367, 0.8872]], "relaxed_in": "r²SCAN+U+rVV10 (U = 1 eV on V)", "starting_structure": "a calculated one from the Alexandria database"}, "ground_state": {"method": "r²SCAN+U+rVV10", "program": "dft", "energy_above_hull_meV_per_atom": 60, "magnetic_order": "ferrimagnetic", "kind_of_order_is_decided_in_this_method": false}, "notes_on_the_results": {"notes": ["Holes, whose edge lies at a point near k = (0.1, 0.53, 0.23): 7.16 mₑ along b, 85 along c and 590 normal to the bc plane, with a harmonic mean of 19.6. Their density-of-states mass, that of one band with both spins which would hold as many carriers as all their valleys do, is 11.1 mₑ. At the edge's own wavevector, the next band of its spin lies 0.18 eV lower. Among the states within 0.1 eV of the edge, that vertical distance falls to about 0.06 eV. The other spin's edge lies about 0.20 eV lower.", "HSE06 puts the conduction bottom at Γ, so the electrons' masses may differ from these.", "HSE06 puts the valence top near k = (0.67, 0.5, −0.29), so the holes' masses may differ from these.", "The remaining notes are on the crystal's structure and ground state.", "The magnetic order is undecided, since the lowest states are too close to rank with confidence.", "The gap depends on the order: in r²SCAN+U+rVV10 and on the same k-points, another state, with opposed spins and no net moment, has a gap that is 0.09 eV narrower.", "In its magnetic order, a distortion shifts atoms by up to 0.01 Å, which is averaged out in the structure that is given."], "on_the_method": {"known_error": "We have no test on magnets or on bands as narrow as its electrons' and holes', whose masses depend strongly on the functional and the U, and whose real carriers often hop as small polarons."}}, "run_times": {"this_property": ["r²SCAN+U+rVV10 single point with band energies, 6 runs (13 atoms, 120 k-points, spin-polarised): from 21 s (bands at 2 k-points) to 1.7 min (bands at 268 k-points) on 16 vCPUs (Intel Xeon), summing to 6.2 min.", "BoltzTraP2, band interpolation and Boltzmann transport (13 atoms, 17 bands, 554 irreducible k-points): 7 s on 4 vCPUs (Intel Xeon).", "Together these used 99 vCPU-minutes."]}}